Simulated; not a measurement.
{"formula": "Ti3TaFe8", "space_group": "R3m", "property": "orbital make-up of the electronic states", "method": {"name": "r²SCAN, with Löwdin's projections of the states", "program": "our DFT code", "known_error": "In our tests on 61 crystals, our DFT code and VASP agreed within 0.05 eV on a centre and 1 point on a share nine times in ten, but another choice of orbitals often changes a share by 10 to 60% of itself, and typically moves a centre by 0.1 eV, or by 0.3 for an early metal's d and 0.7 for a metal's p."}, "notes": ["Our DFT code projects the states on free atoms' orbitals, made orthogonal by Löwdin's method, and our own script averages over energy, so counts and shares are approximate.", "A shell's centre is the mean energy of the middle 80% of its filled states, over all its element's atoms, and its marks are the means around their 10% and 90% points. Its count includes its share of the bonds, so a formally empty shell has one too.", "Energies are from the Fermi level, and states are counted down to −12 eV, or −17 for Ti 3d and Ta 5d. A shell may have gaps between its marks, so its centre is a mean and needn't be a level. Weight in a distant band can pull a mark far out, and the centre too.", "Densities of states are of both spins, and are converged to about 5%, except beside narrow peaks and in dips. Those at the Fermi level are averaged over about 0.1 eV, so beside a steep edge they take in its tail.", "The rest of the states lies in shells that aren't named, such as most elements' outer s, or in no orbital, as between the atoms. Most metals' empty p shells aren't projected on, so their neighbours' counts and shares take in part of that weight.", "These states are calculated without spin–orbit coupling, which would split Ta 5d.", "The remaining notes are on the crystal's structure and ground state.", "r²SCAN puts the magnetic metals Cr, Fe and Co too low in energy beside many of their compounds, so one that has been made can seem unstable, most of all where that element is among its competing phases.", "r²SCAN can give a metal moments that are too large, or that the real one lacks, and can choose the wrong order."], "structure": {"cell": {"a": 4.829, "c": 23.66}, "sites": [["Ti", "3a", 0, 0, 0], ["Ti", "3a", 0, 0, 0.1246], ["Ti", "3a", 0, 0, 0.4984], ["Ta", "3a", 0, 0, 0.6239], ["Fe", "3a", 0, 0, 0.3118], ["Fe", "3a", 0, 0, 0.8117], ["Fe", "9b", 0.1667, 0.8333, 0.395], ["Fe", "9b", 0.1664, 0.8336, 0.8951]], "relaxed_in": "r²SCAN", "starting_structure": "a guess, made by putting other elements into another crystal's structure, and relaxing or resizing it with learned potentials"}, "values": {"filled_shells": {"Ti 3d": {"electrons_per_atom": 2.9, "centre_eV": -2.12, "lower_mark_eV": -4.3, "upper_mark_eV": -0.7}, "Ta 5d": {"electrons_per_atom": 4.1, "centre_eV": -2.72, "lower_mark_eV": -4.8, "upper_mark_eV": -0.8}, "Fe 3d": {"electrons_per_atom": 6.8, "centre_eV": -2.73, "lower_mark_eV": -4.6, "upper_mark_eV": -1.1}}, "states_at_the_fermi_level_per_eV_per_atom": 0.61, "mean_states_per_eV_per_atom_in_ranges_from_the_fermi_level": {"−1.5 to 0 eV": 0.9, "−0.3 to 0 eV": 0.6, "0 to 0.3 eV": 0.77, "0 to 1.5 eV": 1.17}, "shares_at_the_fermi_level_percent": {"Fe 3d": 48, "Ti 3d": 26, "Ta 5d": 9, "the rest": 17}, "states_at_the_fermi_level_per_eV_per_atom_of_its_element": {"Ti 3d": 0.63, "Ta 5d": 0.66, "Fe 3d": 0.44}}, "ground_state": {"method": "r²SCAN", "program": "our DFT code", "energy_above_hull_meV_per_atom": 2, "magnetic_order": "ferrimagnetic"}, "notes_on_the_results": {"notes": ["Within 1.5 eV of the Fermi level the density of states, per eV and atom and averaged over about 0.1 eV, is highest (2.20) at the lower end of that range. Within 1.5 eV of the Fermi level it is lowest (0.33) at −0.65 eV."]}, "run_times": {"this_property": ["Our DFT code, r²SCAN single point with density of states (12 atoms, 9×9×9 k-mesh, 16×16×16 k-mesh for the density of states, spin-polarised): 3.2 min on 16 vCPUs (AMD EPYC)."]}}